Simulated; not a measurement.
{"formula": "PbScO2F", "space_group": "P4mm", "property": "band gap", "method": {"name": "HSE06, without phonons or spin–orbit coupling, but for the values that name the coupling", "program": "dft", "known_error": "In our tests on ten halides of Tl or Pb, HSE06 without spin–orbit coupling missed the measured gap by 0.3 eV on average, either way."}, "notes": ["HSE06's band edges were sought on its k-mesh, at points where the ground state's bands lie at or near their edges, and where its own levels pointed to a narrower gap. So a place that symmetry doesn't fix is usually taken from those bands, and is only rough.", "The change that spin–orbit coupling makes to the gap is from HSE06 made self-consistent with it.", "In our tests on five halides of Tl or Pb, HSE06's gap with the coupling was 0.4 to 1.0 eV narrower than the measured one.", "Coordinates of k are in the reciprocal axes of the conventional cell."], "structure": {"cell": {"a": 4.093, "c": 4.358}, "sites": [["Pb", "1a", 0, 0, 0], ["Sc", "1b", 0.5, 0.5, 0.3793], ["O", "2c", 0.5, 0, 0.2984], ["F", "1b", 0.5, 0.5, 0.8444]], "relaxed_in": "r²SCAN", "starting_structure": "a calculated one from the Open Quantum Materials Database"}, "values": {"band_gap_eV": 3.65, "gap_type": "indirect", "valence_top_at": "near k = (0.19, 0, 0.5)", "conduction_bottom_at": "Z", "least_direct_gap_eV": 3.84, "least_direct_gap_at": "Z", "band_gap_with_spin_orbit_eV": 3.38, "least_direct_gap_with_spin_orbit_eV": 3.55}, "ground_state": {"method": "r²SCAN", "program": "dft", "energy_above_hull_meV_per_atom": 29, "band_gap_eV": 3.03, "band_gap_with_spin_orbit_eV": 2.77, "magnetic_order": "none"}, "notes_on_the_results": {"notes": ["At their nearest, the two edges' k-points lie 0.29 Å⁻¹ apart."]}, "run_times": {"this_property": ["HSE06 single point with band energies, 2 runs (5 atoms): 5 s (5×5×5 k-mesh, bands at 7 k-points) and 6 s (54 k-points, bands at 3 k-points) on 16 vCPUs.", "HSE06+SOC single point with band energies (5 atoms, 54 k-points, bands at 3 k-points): 39 s on 16 vCPUs (Intel Xeon).", "Together these used 13 vCPU-minutes."]}}